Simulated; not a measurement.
{"formula": "TiFe4Sn", "space_group": "F-43m", "property": "magnetic ground state among collinear orders", "method": {"name": "r²SCAN", "program": "dft", "known_error": "On metals of V to Ni other than oxides and halides in our tests, it told rightly whether a magnet has a net moment or is an antiferromagnet in 82 of 96, made strong magnets' net moments 14% too large on average, and gave moments to 13 of 22 that have no magnetic order. Its competing phases and elements may have used any of our builds. Put on one zero, their energies agreed within 0.13 meV per atom in nine of ten, but about one magnetic run in fifty ended in another state."}, "notes": ["The moments are spins alone, and a site's is that within a sphere whose radius is about 0.4 of its atom's shortest bond.", "The values with spin–orbit coupling rest on a further run, with no atom moved and the spins started along c. All the others leave it out.", "The polarisation is averaged over about 0.1 eV.", "Moments that are too large can reverse the polarisation's sign, as they do in iron.", "r²SCAN puts the magnetic metals Cr, Fe and Co too low in energy beside many of their compounds, so one that has been made can seem unstable, most of all where that element is among its competing phases.", "In our tests r²SCAN made most magnetic metals' net moments too large, a few by over half. A weak moment can be several times too large, and even a large one may not be real."], "caution": "Some of these results are doubtful; see the notes after them.", "structure": {"cell": {"a": 6.923}, "sites": [["Ti", "4a", 0, 0, 0], ["Fe", "16e", 0.6251, 0.6251, 0.6251], ["Sn", "4c", 0.25, 0.25, 0.25]], "relaxed_in": "r²SCAN", "starting_structure": "a calculated one from the Alexandria database"}, "values": {"magnetic_order": "ferrimagnetic", "kind_of_order_is_decided_in_this_method": true, "net_moment_μB_per_formula_unit": 8.08, "magnetisation_T": 1.14, "site_moments_μB": {"Ti": -1.26, "Fe": 2.55, "Sn": -0.06}, "spin_polarisation_at_fermi_level_percent": 15, "with_spin_orbit": {"sizes_of_spin_moments_μB": {"Ti": 1.22, "Fe": 2.55}, "net_spin_moment_μB_per_formula_unit": 8.15}, "without_it_on_the_same_k_points": {"sizes_of_spin_moments_μB": {"Ti": 1.22, "Fe": 2.55}, "net_spin_moment_μB_per_formula_unit": 8.15}, "list_of_orders": [{"order": "the ground state's order (spins opposed in none of the Fe–Fe pairs at 2.45 Å and all of the Fe–Ti pairs at 2.87 Å)", "energy_meV_per_magnetic_atom": 0}, {"order": "spins opposed in 1/4 of the Fe–Fe pairs at 2.45 Å and 3/4 of the Fe–Ti pairs at 2.87 Å (0.7 μB on Ti)", "energy_meV_per_magnetic_atom": 105}, {"order": "spins opposed in 1/4 of the Fe–Fe pairs at 2.45 Å and half of the Fe–Ti pairs at 2.87 Å (0.2 μB on Ti)", "energy_meV_per_magnetic_atom": 136}]}, "ground_state": {"method": "r²SCAN", "program": "dft", "energy_above_hull_meV_per_atom": 6}, "notes_on_the_results": {"notes": ["By their coarse meshes of k-points, the list's energies can be several meV off.", "Spins are parallel out to 2.45 Å, and opposed in all of the Fe–Ti pairs at 2.87 Å.", "This is the lowest state found from 12 collinear starts. The list's distances and energies, per Ti or Fe atom, are from rougher runs with fewer k-points, on the structure relaxed from parallel spins. Some spins of a parallel start turned over by themselves, so there is no relaxed parallel state to compare with. The list leaves out further states, from +155 up."]}}